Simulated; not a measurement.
{"material": "amorphous SiO₂/largely crystalline HfO₂ with an oxide layer of Pr, at 3.6×10¹⁴ cations/cm²", "family": "thinner and thicker dipole layers between amorphous silica and largely crystalline hafnia", "design": {"dopant": "Pr", "codopant": null, "share": 50, "cations": 4}, "added_cations_1e14_per_cm2": {"Pr": 3.63}, "method": "Learned potentials made this structure. NEP89 quenched the two films, and PET-MAD relaxed them, and then, with every mass set to 25 u, melted the middle of the stack at 5000 K, held it at 3200 K for 4.5 ps, cooled it to 1400 K in 9 ps and then to 100 K, and relaxed it. r²SCAN in our DFT code at 500 eV (PAW, Γ point, dipole correction) then relaxed it for up to 12 steps, towards 0.12 eV/Å. Atoms tagged 0 stayed where the potentials put them, and those tagged 2 moved as one body. The undoped stacks' and crystalline oxides' values were calculated beforehand in our DFT code, with the same PAW files. A threshold shift is the vacuum step of a blank, which is the same stack with a layer of HfO₂, less this stack's. The learned potential is poor for open 4f shells, so it melted La in place of Pr, and only the DFT relaxation tells the two apart. There Pr is trivalent, with its 4f electrons held in the core, so their levels are left out of the gap. The blank's layer has as many cations as this one. What HSE06 adds to the blank is taken from a blank with eight. No cell was tested for whether bonds still join the silica to the hafnia.", "check_against_measurements": "At this dose the method failed its check. With La, Al and Y, mean shifts from the blank were 0.165 V off, where predicting no shift gives 0.166, though the three came out in the measured order. From the stack with no layer, which wasn't the check's zero, they were 0.05 V off. The measured values were interpolated or scaled from other doses, and the other elements and quantities are unchecked at this one. No measured shift was compared for Pr.", "limits": "There is no silicon channel, gate metal or fixed charge, and the layer was put at the interface by hand. The potentials have no explicit long-range electrostatics. PET-MAD's energies favour large dipoles more than r²SCAN's do, so it probably exaggerates differences between layers. The slab's free faces can set its gap. The melt's height is fixed by an assumed volume for each oxide, which the added thickness mostly repeats.", "note": "This is one small glass. Its step scatters from glass to glass by 0.6 to 1.2 V, depending on the layer, so only the mean of many is a prediction. A state's shares are as our DFT code divides it among the atoms, and another division would give other shares.", "caution": "Some of these results are doubtful; see the notes after them.", "zero_of_the_shifts": "The blank only adds HfO₂ to HfO₂, which should shift nothing, yet its vacuum step lies 0.21 ± 0.05 V from that of the stack with no layer, for an unknown cause. So the zero of these shifts is unsure by about that much, and those from the blank were mostly more negative than the measured ones.", "threshold_shift_of_all_cells_V": {"mean": -0.309, "standard_error": 0.072, "cells": 127, "mean_from_the_stack_with_no_layer": -0.095}, "r2SCAN": {"vacuum_step_hafnia_less_silica_eV": -0.91, "slab_gap_eV": 4.272, "highest_filled_state_shares": {"Si": 0.0, "O": 0.95, "Hf": 0.05, "Pr": 0.0}, "lowest_empty_state_shares": {"Si": 0.1, "O": 0.62, "Hf": 0.2, "Pr": 0.08}, "threshold_shift_V": 0.308, "largest_force_left_eV_per_angstrom": 0.06, "dopants": {"Pr": {"effective_coordination_number": 5.34, "oxygen_bond_angstrom": 2.429, "share_of_its_oxygens_on_Si": 0.42, "share_of_its_oxygens_on_Hf": 0.74}}, "Si_O_Si_bridges": 43, "oxygens_on_one_Si": 10, "O_O_bonds": 0}, "structure_from_the_learned_potentials": {"cell_angstrom": [10.5, 10.5, 28.0], "elements": "Si Si O O O O O Si O O Si O O O Si O O O Si O O Si Si O O O O Si O O O O Si O Si O Si O Si O O O O O Si O Si Si Si O O Si Si O O O O O O Si O O O O O Si O Si Si O Si O O O O Hf O Hf Hf Hf O O O O O O Hf Hf Hf O O O Hf Hf Hf O O O O O Hf O O O O Hf Hf O O Hf O Hf O O O Hf Hf O O O Hf Hf O O Hf O Hf Hf O Hf O Hf O O O O O O O O O O O O O Pr Pr Pr O O O Pr O O", "tags": "0001110101000000110010010001101100011110110111111000000001011011000101102221221221121121121221121121222211112222121212121211112221221111111122221111111111", "positions_angstrom": [[7.484, 8.54, 6.247], [7.099, 0.85, 6.235], [1.597, 6.34, 5.904], [5.773, 2.214, 13.818], [2.098, 6.315, 10.096], [4.999, 0.173, 11.952], [4.735, 9.194, 8.913], [2.84, 5.416, 13.977], [6.748, 2.186, 5.369], [0.192, 0.209, 10.942], [2.865, 2.581, 6.372], [6.34, 3.605, 7.479], [8.898, 7.745, 6.293], [1.711, 3.65, 5.935], [1.023, 4.974, 6.546], [5.766, 0.5, 7.135], [6.459, 4.446, 12.479], [10.5, 3.81, 14.142], [5.43, 6.338, 6.01], [4.28, 2.982, 5.732], [8.291, 2.683, 13.411], [6.027, 9.98, 8.385], [9.657, 0.68, 8.065], [10.202, 2.63, 11.655], [5.428, 6.012, 7.625], [2.886, 7.628, 7.861], [1.308, 4.886, 8.148], [3.354, 5.588, 10.876], [10.123, 5.532, 10.364], [9.919, 5.189, 6.354], [6.574, 0.243, 9.682], [9.795, 6.331, 12.872], [6.574, 5.019, 8.262], [10.076, 2.051, 8.86], [5.82, 3.424, 5.938], [1.852, 2.138, 10.259], [6.817, 2.842, 12.762], [6.709, 2.127, 11.34], [9.338, 6.562, 11.359], [6.456, 7.503, 5.581], [4.465, 1.749, 9.97], [7.664, 6.521, 11.343], [7.07, 8.876, 7.795], [9.881, 8.082, 10.924], [6.384, 5.47, 11.208], [6.572, 4.682, 9.82], [9.891, 2.552, 13.259], [5.668, 1.024, 10.767], [9.4, 9.682, 10.677], [3.097, 2.569, 7.971], [2.08, 8.963, 5.775], [1.762, 10.338, 6.606], [2.645, 7.499, 6.257], [8.332, 1.097, 7.255], [2.472, 10.2, 8.049], [7.482, 9.965, 5.435], [10.321, 6.966, 8.305], [2.582, 8.866, 10.278], [4.007, 6.961, 5.567], [0.744, 5.959, 9.231], [2.778, 3.815, 14.066], [2.395, 1.121, 5.851], [9.255, 9.969, 9.082], [3.495, 4.126, 10.233], [0.201, 0.15, 6.935], [9.241, 6.435, 7.184], [7.943, 5.784, 7.875], [0.3, 1.774, 10.396], [3.154, 8.936, 8.783], [8.252, 9.886, 11.746], [3.214, 2.65, 9.568], [5.884, 4.93, 5.283], [5.613, 4.306, 20.701], [5.616, 7.806, 20.694], [8.141, 0.813, 20.895], [0.452, 7.946, 18.494], [8.138, 7.811, 20.892], [4.357, 0.806, 22.278], [5.466, 0.821, 18.46], [9.606, 4.308, 22.29], [2.887, 7.803, 20.885], [2.79, 5.848, 12.392], [4.461, 9.558, 17.998], [0.366, 0.819, 20.697], [1.689, 3.767, 16.618], [1.223, 6.105, 18.908], [4.358, 4.304, 22.284], [7.888, 9.562, 17.334], [10.192, 5.683, 14.827], [5.647, 2.558, 22.658], [6.702, 0.636, 17.012], [0.362, 4.306, 20.707], [9.607, 7.809, 22.279], [7.957, 6.183, 17.088], [0.634, 4.13, 18.288], [3.207, 2.552, 22.713], [3.491, 1.528, 15.075], [9.768, 10.077, 17.787], [0.398, 9.561, 22.641], [4.648, 2.689, 17.78], [1.775, 9.557, 21.174], [0.365, 7.805, 20.696], [2.891, 0.809, 20.888], [3.208, 9.554, 22.699], [6.689, 7.877, 16.97], [0.531, 1.009, 18.538], [5.857, 4.089, 18.607], [9.815, 5.227, 16.835], [8.457, 6.064, 22.712], [9.61, 0.81, 22.282], [5.618, 0.816, 20.699], [1.771, 2.556, 21.187], [4.155, 5.877, 14.783], [5.646, 9.557, 22.646], [8.436, 6.632, 15.156], [7.023, 6.059, 21.183], [0.151, 9.874, 15.544], [8.138, 4.31, 20.904], [9.875, 2.601, 18.227], [3.208, 6.059, 22.71], [5.448, 7.87, 18.611], [7.025, 9.561, 21.182], [1.772, 2.574, 19.093], [1.488, 9.59, 19.097], [4.613, 0.199, 13.891], [6.628, 4.592, 16.816], [4.356, 7.804, 22.273], [1.77, 6.054, 21.186], [8.46, 9.56, 22.71], [1.677, 2.407, 15.22], [0.397, 6.061, 22.658], [7.023, 2.56, 21.189], [1.19, 0.898, 16.527], [0.179, 1.364, 14.079], [5.904, 9.433, 14.505], [6.781, 6.027, 19.004], [4.183, 6.667, 17.779], [9.029, 7.639, 18.053], [6.826, 9.599, 19.11], [3.106, 9.352, 13.997], [8.459, 2.559, 22.717], [5.646, 6.058, 22.65], [0.399, 2.556, 22.661], [2.887, 4.305, 20.901], [8.675, 9.756, 15.467], [7.903, 8.621, 13.649], [1.742, 8.464, 12.305], [3.444, 7.902, 16.017], [0.084, 8.967, 13.81], [4.901, 6.176, 11.049], [1.081, 8.343, 16.55], [4.839, 3.544, 15.498], [6.836, 2.513, 19.12], [1.616, 6.306, 14.618]]}, "structure_after_r2SCAN": {"cell_angstrom": [10.5, 10.5, 28.0], "elements": "Si Si O O O O O Si O O Si O O O Si O O O Si O O Si Si O O O O Si O O O O Si O Si O Si O Si O O O O O Si O Si Si Si O O Si Si O O O O O O Si O O O O O Si O Si Si O Si O O O O Hf O Hf Hf Hf O O O O O O Hf Hf Hf O O O Hf Hf Hf O O O O O Hf O O O O Hf Hf O O Hf O Hf O O O Hf Hf O O O Hf Hf O O Hf O Hf Hf O Hf O Hf O O O O O O O O O O O O O Pr Pr Pr O O O Pr O O", "tags": "0001110101000000110010010001101100011110110111111000000001011011000101102221221221121121121221121121222211112222121212121211112221221111111122221111111111", "positions_angstrom": [[7.484, 8.54, 6.247], [7.099, 0.85, 6.235], [1.597, 6.34, 5.904], [5.875, 2.345, 13.702], [2.064, 6.373, 10.032], [5.098, 0.327, 11.905], [4.735, 9.194, 8.913], [2.948, 5.882, 13.896], [6.748, 2.186, 5.369], [0.129, 0.297, 10.97], [2.865, 2.581, 6.372], [6.34, 3.605, 7.479], [8.898, 7.745, 6.293], [1.711, 3.65, 5.935], [1.023, 4.974, 6.546], [5.766, 0.5, 7.135], [6.437, 4.566, 12.442], [10.577, 4.134, 13.976], [5.43, 6.338, 6.01], [4.28, 2.982, 5.732], [8.377, 2.937, 13.311], [6.027, 9.98, 8.385], [9.657, 0.68, 8.065], [10.268, 2.824, 11.532], [5.428, 6.012, 7.625], [2.886, 7.628, 7.861], [1.308, 4.886, 8.148], [3.353, 5.74, 10.808], [10.089, 5.572, 10.35], [9.919, 5.189, 6.354], [6.59, 0.305, 9.63], [9.918, 6.506, 12.793], [6.574, 5.019, 8.262], [10.076, 2.051, 8.86], [5.82, 3.424, 5.938], [1.905, 2.111, 10.248], [6.906, 2.977, 12.65], [6.858, 2.232, 11.243], [9.354, 6.669, 11.316], [6.456, 7.503, 5.581], [4.556, 1.939, 9.964], [7.687, 6.603, 11.306], [7.07, 8.876, 7.795], [9.908, 8.167, 10.857], [6.398, 5.58, 11.152], [6.595, 4.707, 9.82], [9.974, 2.855, 13.129], [5.757, 1.158, 10.708], [9.368, 9.739, 10.668], [3.097, 2.569, 7.971], [2.08, 8.963, 5.775], [1.762, 10.338, 6.606], [2.645, 7.499, 6.257], [8.332, 1.097, 7.255], [2.472, 10.2, 8.049], [7.482, 9.965, 5.435], [10.321, 6.966, 8.305], [2.584, 8.88, 10.271], [4.007, 6.961, 5.567], [0.724, 5.961, 9.223], [2.941, 4.284, 13.995], [2.395, 1.121, 5.851], [9.252, 9.981, 9.072], [3.428, 4.22, 10.258], [0.201, 0.15, 6.935], [9.241, 6.435, 7.184], [7.943, 5.784, 7.875], [0.328, 1.83, 10.366], [3.154, 8.936, 8.783], [8.169, 9.894, 11.681], [3.234, 2.732, 9.568], [5.884, 4.93, 5.283], [5.609, 5.007, 20.445], [5.611, 8.508, 20.438], [8.136, 1.514, 20.639], [0.493, 8.608, 18.247], [8.133, 8.512, 20.636], [4.352, 1.507, 22.022], [5.477, 1.507, 18.184], [9.602, 5.01, 22.034], [2.882, 8.504, 20.629], [2.841, 6.214, 12.295], [4.495, 10.157, 17.707], [0.362, 1.52, 20.441], [1.497, 4.428, 16.319], [1.256, 6.777, 18.679], [4.354, 5.005, 22.028], [7.918, 10.222, 17.108], [10.29, 6.015, 14.756], [5.642, 3.259, 22.402], [6.711, 1.313, 16.745], [0.358, 5.007, 20.451], [9.602, 8.51, 22.023], [7.958, 6.786, 16.91], [0.598, 4.772, 18.114], [3.203, 3.253, 22.457], [3.54, 2.0, 14.925], [9.808, 10.713, 17.486], [0.394, 10.262, 22.385], [4.608, 3.34, 17.438], [1.77, 10.258, 20.918], [0.36, 8.506, 20.44], [2.886, 1.51, 20.632], [3.203, 10.255, 22.443], [6.759, 8.51, 16.714], [0.553, 1.652, 18.302], [5.692, 4.834, 18.329], [9.761, 5.784, 16.75], [8.452, 6.765, 22.456], [9.606, 1.511, 22.026], [5.613, 1.517, 20.443], [1.766, 3.257, 20.931], [4.272, 6.402, 14.632], [5.642, 10.258, 22.39], [8.495, 7.023, 14.939], [7.018, 6.76, 20.928], [0.155, 10.395, 15.295], [8.134, 5.011, 20.648], [9.858, 3.228, 18.086], [3.204, 6.76, 22.454], [5.492, 8.522, 18.371], [7.021, 10.262, 20.926], [1.801, 3.242, 18.82], [1.499, 10.271, 18.86], [4.476, 0.557, 13.773], [6.595, 5.219, 16.587], [4.351, 8.505, 22.018], [1.766, 6.755, 20.93], [8.455, 10.261, 22.454], [1.729, 2.913, 15.086], [0.393, 6.762, 22.402], [7.018, 3.261, 20.933], [1.253, 1.456, 16.36], [0.301, 1.695, 13.937], [5.523, 9.667, 14.572], [6.83, 6.691, 18.768], [4.312, 7.173, 17.657], [9.078, 8.297, 17.765], [6.839, 10.298, 18.854], [2.858, 9.85, 13.823], [8.454, 3.26, 22.462], [5.642, 6.759, 22.394], [0.394, 3.257, 22.405], [2.883, 5.006, 20.645], [8.629, 10.372, 15.219], [7.743, 8.95, 13.718], [1.609, 8.596, 12.297], [3.557, 8.462, 15.796], [-0.09, 9.237, 13.735], [4.926, 6.268, 10.934], [1.203, 8.945, 16.347], [5.045, 3.943, 15.196], [6.701, 3.249, 18.86], [1.685, 6.77, 14.468]]}, "notes_on_the_results": {"known_limit": "Where our DFT code holds a lanthanide's 4f shell in the core, it uses pslibrary's PAW files with an added f projector. That projector was set by agreement with VASP, so a repeat in VASP isn't wholly independent. "}, "run_times": ["melt and quench of 2 cells with the learned potential PET-MAD, 64 runs (154 atoms): 2,975 to 7,373 s each on 4 vCPUs (AMD EPYC, Intel Xeon).", "r²SCAN relaxation in our DFT code, 128 runs (154 atoms): 126 to 710 s each on 16 vCPUs (AMD EPYC, Intel Xeon).", "HSE06 single point in our DFT code, 4 runs (154 atoms): 412 to 942 s each on 16 vCPUs (AMD EPYC, Intel Xeon)."]}